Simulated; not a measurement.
{"formula": "Cu2HgSiSe2S2", "space_group": "Fmm2", "property": "point defect", "of": {"defect": "S on Se's site"}, "method": {"name": "HSE06 supercell at one k-point, with the atoms held where r²SCAN left them after a search in PBEsol, and corrected for its size", "program": "VASP 6.6.1, with our DFT code for the band gap and the permittivities, and pydefect 0.10.1 for the correction"}, "notes": ["Charges from +2 to −2 were calculated, in a supercell of 48 atoms whose images lie 10.3 Å apart. There, at one mean-value k-point, away from Γ, VASP relaxed 15 defect structures with PBEsol, and then, with r²SCAN, the best at each charge that the defect held. A relaxation stops, often at its first step in the second functional, once it is predicted to gain under 4 meV more in the first or 8 meV in the second, and that gain is counted. One that runs out of steps may have up to 50 meV left. The size correction (after Kumagai and Oba) uses a static permittivity of 10.9 to 17.2 by axis, from our DFT code's perturbation theory with r²SCAN. That functional gives this crystal a direct gap of only 0.53 eV, so the permittivity is a rough one, from a coarse k-mesh that avoids the points of high symmetry.", "VASP then ran HSE06 on one of the defect's structures and on the perfect cell, with the atoms held. Those are the states that were stable in r²SCAN or might become so, and the hybrid hasn't tested any other charge. The valence-band top is the perfect cell's highest level, moved by r²SCAN's step from its k-point to the true top, and the gap of 1.3 eV is HSE06's by our DFT code. These values leave out spin–orbit coupling, which hardly changes the ground state's gap.", "An electron that might trap itself beside it wasn't sought. Only the nearest neighbours are listed, so longer bonds may be left out.", "The remaining notes are on the crystal's structure and ground state.", "r²SCAN puts Cu's and Ag's filled d levels too high, so such a compound's gap is typically 0.6 to 1.1 eV too narrow, and can close."], "structure": {"cell": {"a": 7.92, "b": 7.962, "c": 10.574}, "sites": [["Cu", "8b", 0.25, 0.25, 0], ["Hg", "4a", 0, 0, 0.2376], ["Si", "4a", 0, 0, 0.7272], ["Se", "8c", 0, 0.2195, 0.8681], ["S", "8d", 0.2167, 0, 0.6043]], "relaxed_in": "r²SCAN", "starting_structure": "a calculated one from the Open Quantum Materials Database"}, "values": {"host_band_gap_eV": 1.32, "stable_charges": [0], "transition_levels": []}, "ground_state": {"method": "r²SCAN", "program": "our DFT code", "energy_above_hull_meV_per_atom": 23, "magnetic_order": "none"}, "notes_on_the_results": {"notes": ["The defect is neutral at every Fermi level, with no level found in the gap. No positive state was found to be stable in the gap. No negative state was found to be stable in the gap.", "Counting from the valence-band top, the study from r²SCAN's energies, in the same gap, has no level in the gap.", "At a charge of 0, it has 1 Si at 2.15 Å, 2 Cu at 2.30 to 2.33 Å and 1 Hg at 2.58 Å, where Se had 1 Si at 2.30 Å, 2 Cu at 2.43 Å and 1 Hg at 2.63 Å."], "on_the_method": {"known_error": "This sort of defect wasn't checked systematically, but donors' levels deeper than 0.1 eV were 0.3 eV from measured ones on average, and anion vacancies' 0.5 eV."}}, "run_times": {"this_property": ["Our DFT code, r²SCAN single point (8 atoms, 4×4×4 k-mesh): 5 s on 4 vCPUs (AMD EPYC).", "Our DFT code, HSE06 single point with band energies (8 atoms, 5×5×5 k-mesh, bands at 2 k-points): 83 s on 16 vCPUs (AMD EPYC).", "Our DFT code, r²SCAN single point with band energies (8 atoms, 5×5×5 k-mesh, bands at 4 k-points): 11 s on 4 vCPUs (AMD EPYC).", "Our DFT code, r²SCAN DFPT permittivity and Born charges with their ground state (8 atoms, 4×4×4 k-mesh): 7.1 min on 4 vCPUs (AMD EPYC).", "Our DFT code, r²SCAN DFPT Γ-point phonons with their ground state (8 atoms, 4×4×4 k-mesh): 27 s on 16 vCPUs (AMD EPYC).", "pydefect, finite-size charge corrections, 12 runs: 2 to 4 s each on 4 vCPUs (AMD EPYC), summing to 30 s.", "Its runs, timed or not, include those on the perfect crystal, and the semilocal search for the defect's structures."]}}